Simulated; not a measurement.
{"formula": "CrB2O4", "space_group": "C2/c", "property": "refractive index and optical absorption", "method": {"name": "r²SCAN+U by independent particles, moved to HSE06's gap, without excitons, local fields, phonons or spin–orbit coupling", "program": "dft", "known_error": "We have no test on magnets, and in our tests on 54 other crystals with direct gaps over 1.2 eV, it missed the refractive index measured below the gap by 3% on average."}, "notes": ["The onsets share the error of HSE06's gap. In our tests on 44 magnetic insulators of 3d metals, HSE06 missed the measured gap, mostly an edge of absorption, by 0.7 eV on average, and was usually too wide.", "Coordinates of k are in the reciprocal axes of the conventional cell.", "The remaining notes are on the crystal's structure and ground state.", "In our tests on oxides, the gap in r²SCAN with a U missed measured ones by 0.5 eV on average, and was about as often too wide as too narrow.", "r²SCAN+U can choose the wrong magnetic order, or give one to a crystal that really has none."], "caution": "Some of these results are doubtful; see the notes after them.", "structure": {"cell": {"a": 9.402, "b": 5.83, "c": 4.415, "beta": 105.65}, "sites": [["Cr", "4e", 0, 0.1679, 0.25], ["B", "8f", 0.1914, 0.3931, 0.8858], ["O", "8f", 0.1447, 0.1614, 0.9822], ["O", "8f", 0.1461, 0.4194, 0.5503]], "relaxed_in": "r²SCAN+U (U = 1 eV on Cr)", "starting_structure": "a calculated one from the Open Quantum Materials Database"}, "values": {"refractive_index_at_long_wavelengths": 1.78, "electronic_permittivity": 3.17, "refractive_index_at_589_nm": 1.8, "refractive_index_at_589_nm_by_polarisation": {"at 41° from c": 1.77, "along b": 1.79, "at 25° from a": 1.83}, "birefringence_at_long_wavelengths": 0.056, "birefringence_at_589_nm": 0.064, "abbe_number": 51, "onset_of_direct_absorption_at_1_per_μm_eV": 3.53, "onset_above_band_gap_eV": 0.24, "onset_of_direct_absorption_at_10_per_μm_eV": 6.82, "direct_absorption_at_589_nm_per_μm": 0, "efficiency_of_an_ideal_solar_cell_0.5_μm_thick_by_direct_absorption_percent": 1.1}, "ground_state": {"method": "r²SCAN+U", "program": "dft", "energy_above_hull_meV_per_atom": 70, "magnetic_order": "antiferromagnetic"}, "notes_on_the_results": {"notes": ["Every transition is moved up by 1.78 eV, which makes the least direct gap 3.36 eV, as in HSE06. The band gap in HSE06 is 3.29 eV, and without phonons nothing is absorbed between the two.", "The transition across r²SCAN+U's least direct gap, at the zone-boundary point k = (1, 0, −0.5), is forbidden or nearly so: its Kane energy 2|p|²/m is under 0.01 eV. No transition at that point up to 3.0 eV higher has a mean Kane energy of 1 eV.", "Some polarisation reaches 1 per μm at 3.49 eV, and at 4.09 eV all of them do, a spread of 0.60 eV. The first polarisation lies at 3° from a and the last nearly perpendicular to the ab plane, 89° apart.", "Up to 10 eV, the mean ε₂, smoothed, has peaks of 0.38 at 4.0 eV, 0.41 at 5.9 eV and 2.3 at 7.6 eV.", "The shift exceeds the gap that it corrects, so the strength of the absorption near the edge is uncertain. Where that absorption is strong, the index is uncertain too, even at long wavelengths. In a magnet one shift for all transitions is crude, and those within an ion's own shell, which colour many such crystals, are missing.", "The remaining notes are on the crystal's structure and ground state.", "The lowest calculated mixture of competing phases rests on the fitted energy of Cr, with which that metal's compounds are usually off by 0.1 eV for each of its atoms, and seldom by over 0.3. Alloys and other metal-rich compounds of Cr are left out in r²SCAN+U, and one of them might lower the mixture."]}, "run_times": {"this_property": ["HSE06 single point with band energies (14 atoms, 60 k-points, bands at 4 k-points, spin-polarised): 34 s on 16 vCPUs (AMD EPYC).", "r²SCAN+U single point with independent-particle optics, 2 runs (14 atoms, 324 k-points, spin-polarised): 27 s (1 k-point for the optics, 29 empty bands) and 5.1 min (42 empty bands) on 16 vCPUs (AMD EPYC).", "Together these used 98 vCPU-minutes."]}}